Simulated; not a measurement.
{"formula": "Fe2RuPt8", "space_group": "C2/m", "property": "Bader charges", "method": {"name": "r²SCAN, with Bader's analysis of the density", "program": "our DFT code", "known_error": "In our tests on over 100 crystals, our DFT code's and VASP's mean charges of an element differed by 0.01 e in the median, and by about 0.3 e at most, in perchlorates, where our DFT code's match a calculation with all the electrons."}, "notes": ["Sites are numbered by element in the order of the structure's list, and are given only where an element's atoms differ by 0.05 e or more.", "A Bader charge is not an oxidation state: in a salt it's usually smaller, and in an alloy it also counts how the atoms share the space.", "Our own script averages the atoms' charges, and gives any maximum of the density on a bond between two like atoms of a non-metal or metalloid to those atoms.", "Electrons between the atoms, as in an electride, count as an atom's unless the density has a maximum there.", "The values leave out spin–orbit coupling.", "The remaining notes are on the crystal's structure and ground state.", "r²SCAN puts the magnetic metals Cr, Fe and Co too low in energy beside many of their compounds, so one that has been made can seem unstable, most of all where that element is among its competing phases.", "The magnetic orders were compared without spin–orbit coupling, which is strong on Ru, and can change which is lowest.", "r²SCAN can give a metal moments that are too large, or that the real one lacks, and can choose the wrong order."], "structure": {"cell": {"a": 13.998, "b": 3.918, "c": 6.177, "beta": 105.88}, "sites": [["Fe", "4i", 0.2769, 0, 0.3561], ["Ru", "2a", 0, 0, 0], ["Pt", "4i", 0.1001, 0, 0.4554], ["Pt", "4i", 0.1814, 0, 0.9155], ["Pt", "4i", 0.3582, 0, 0.8042], ["Pt", "4i", 0.4541, 0, 0.2709]], "relaxed_in": "r²SCAN", "starting_structure": "a calculated one from the Alexandria database"}, "values": {"mean_charges_e": {"Fe": 0.97, "Ru": 0.56, "Pt": -0.31}, "charges_of_unlike_sites_e": {"Pt1": -0.36, "Pt2": -0.3, "Pt3": -0.36, "Pt4": -0.23}, "mean_basin_volumes_Å3": {"Fe": 9.6, "Ru": 13.3, "Pt": 16.3}}, "ground_state": {"method": "r²SCAN", "program": "our DFT code", "energy_above_hull_meV_per_atom": 68, "magnetic_order": "ferromagnetic"}, "run_times": {"this_property": ["Our DFT code, r²SCAN single point with Bader charges (11 atoms, 640 k-points, spin-polarised): 2.1 min on 16 vCPUs (Intel Xeon)."]}}